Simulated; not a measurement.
{"material": "amorphous Zn₃₉Ga₃₁In₂₅Al₅ oxide", "family": "amorphous oxide semiconductors", "design": {"base": "Zn", "second": "In", "second_percent": 25, "third": "Ga", "third_percent": 31, "fourth": "Al", "fourth_percent": 5}, "nominal_atomic_percent": {"Al": 2.17, "Ga": 13.45, "In": 10.85, "O": 56.62, "Zn": 16.92}, "method": "One cell of this glass, which learned potentials quenched from the melt and DFT then relaxed. One cell's values scatter about the glass's. Springs kept the hot anions from pairing. So fast a quench leaves more disorder than a real glass has, and the composition may really crystallise or unmix. VASP then calculated the cells in r²SCAN+rVV10 at one k-point, without spin. A cell counts as relaxed if no force is over 0.15 eV/Å. A learned potential proposes how the ions follow a strain or a field, and directions in which it slides are pinned. That can leave one cell's modulus a fifth too high. The moduli are Voigt's averages, an upper bound. Neighbours are counted within 1.32 times the cation's usual distance to its three nearest anions, and their means are over the cations. The mean bond length averages each kind of bond's median. The formation energy is from the elements' crystals and molecules, whose runs had their own cutoff and k-meshes, with no correction. The electrons' responses are plain r²SCAN's. ε∞ is from our DFT code, by perturbation theory on a 3×3×3 mesh, with the cells as VASP had relaxed them. The ions' part of κ is VASP's, with Born charges from a finite field at one k-point. The spectrum is VASP's, of independent electrons on a 3×3×3 mesh, with the empty bands raised by HSE06's shift. Tauc's line is fitted where α is 30,000 to 200,000 per cm, and no gap is given where it ends well below the cells' lowest transitions. The index is at 633 nm, from our DFT code's ε∞, with that spectrum's dispersion.", "check_against_measurements": {"summary": "Against measurements on dense films and bulk glasses of oxides and oxynitrides, this method's mean error, and its root-mean-square error in a change, were: density 1% low and 5% (45 cases); Young's modulus 18% low and 21% (29 cases); index 1% high and 3% (34 cases); dielectric constant κ 3% low and 37% (76 cases); Tauc gap 13% low and 23% (31 cases, and 1 with no value). Over amorphous materials of all sorts, they were 1% high and 2% for 50 bond lengths, and 1% high and 13% for 53 coordination numbers. No formation energy or thermal conductivity was compared. Those cases had ε∞ from VASP's finite field at one k-point, so the index and κ with our DFT code's ε∞ haven't been compared with measurements.", "properties": {"density": {"bar": "met", "least_change_taken_as_resolved": "12%"}, "Young's modulus": {"bar": "missed, with an error in a change of 21% (23% among films), against a bar of 11% and 64% for predicting no change", "least_change_taken_as_resolved": "26%"}, "refractive index": {"bar": "missed, with an error in a change of 4.1% among films, against a bar of 3.5% and 19% for predicting no change", "least_change_taken_as_resolved": "7%"}, "dielectric constant κ": {"bar": "missed, with an error in a change of 37% (45% among films), against a bar of 15% and 90% for predicting no change", "least_change_taken_as_resolved": "57%"}, "mean bond length": {"bar": "missed, with an error in a change of 2.7% among films, against a bar of 2% and 22% for predicting no change", "least_change_taken_as_resolved": "4%"}, "mean coordination number": {"bar": "missed, with an error in a change of 13% (15% among films), against a bar of 10% and 69% for predicting no change", "least_change_taken_as_resolved": "17%"}}}, "atoms_in_the_cell": {"Al": 2, "Ga": 13, "In": 11, "O": 56, "Zn": 17}, "density_g_per_cm3": 5.678, "youngs_modulus_gpa": 89.252, "mean_coordination": 4.512, "mean_bond_length_angstrom": 1.98, "formation_energy_ev_per_atom": -1.848, "static_dielectric_constant": 13.921, "refractive_index": 2.031, "bulk_modulus_gpa": 96.244, "shear_modulus_gpa": 33.168, "electronic_dielectric_constant": 3.945, "hse06_gap_between_levels_at_gamma_ev": 2.778, "failures": [], "structure_from_the_learned_potential": {"cubic_cell_side_angstrom": 10.762, "positions_angstrom": {"Al": [[10.003, 3.733, 3.456], [8.656, 10.524, 10.1]], "Ga": [[2.76, 8.059, 0.994], [7.688, 3.921, 7.935], [9.87, 7.841, 5.298], [4.603, 6.126, 3.23], [7.535, 0.683, 2.265], [6.333, 1.008, 8.073], [1.012, 10.487, 10.707], [10.375, 2.488, 6.185], [5.802, 6.906, 0.454], [5.003, 10.667, 4.992], [5.688, 8.076, 5.432], [3.372, 5.59, 10.585], [1.874, 7.988, 8.623]], "In": [[2.3, 5.928, 5.894], [10.057, 5.572, 7.701], [8.155, 8.5, 2.062], [3.09, 0.51, 8.094], [2.259, 9.128, 5.606], [4.831, 3.275, 6.457], [0.576, 6.901, 2.774], [5.28, 10.316, 0.262], [4.728, 2.529, 2.858], [10.576, 0.717, 3.264], [2.914, 2.305, 0.304]], "O": [[8.424, 4.359, 3.943], [5.95, 7.659, 7.198], [9.016, 6.452, 6.112], [6.006, 8.414, 10.232], [3.349, 7.152, 9.543], [0.425, 3.048, 4.626], [5.013, 10.729, 8.894], [4.164, 8.815, 4.725], [3.492, 0.149, 6.115], [0.178, 7.221, 8.561], [10.11, 6.309, 0.749], [3.57, 3.062, 4.797], [7.652, 10.505, 8.61], [6.82, 4.069, 6.258], [2.428, 4.105, 10.072], [1.372, 0.016, 4.428], [7.336, 6.619, 1.433], [8.964, 9.014, 0.177], [10.537, 3.368, 10.377], [6.589, 9.698, 5.168], [8.242, 5.417, 8.861], [5.191, 5.274, 10.452], [6.7, 1.915, 3.317], [9.441, 7.635, 3.479], [1.089, 4.687, 7.035], [6.528, 9.919, 1.89], [3.915, 5.069, 7.107], [4.099, 0.596, 3.512], [6.037, 6.612, 4.393], [2.928, 5.798, 3.936], [4.453, 7.219, 1.701], [10.281, 0.171, 9.528], [2.75, 2.914, 2.194], [3.698, 2.481, 8.025], [1.058, 0.466, 1.593], [1.331, 8.707, 10.423], [1.678, 9.683, 7.774], [2.856, 7.58, 7.012], [8.062, 0.971, 0.477], [9.608, 2.354, 2.461], [9.053, 1.49, 5.317], [0.414, 4.816, 2.717], [6.666, 2.685, 8.818], [4.964, 1.875, 0.632], [1.794, 8.509, 2.519], [3.392, 9.84, 0.816], [5.985, 1.378, 6.258], [9.408, 3.502, 7.389], [8.801, 10.38, 3.169], [5.364, 4.532, 2.699], [2.099, 6.215, 0.995], [0.92, 7.452, 5.066], [0.644, 1.485, 7.305], [1.971, 1.053, 9.793], [9.692, 9.449, 6.149], [7.66, 3.928, 0.709]], "Zn": [[7.515, 2.622, 4.941], [0.645, 4.815, 0.584], [7.544, 5.638, 5.211], [8.492, 5.562, 0.014], [2.618, 10.335, 2.628], [2.581, 1.442, 4.884], [7.251, 4.752, 2.422], [4.469, 6.734, 7.953], [6.52, 8.905, 8.47], [2.483, 3.947, 8.124], [0.241, 2.136, 9.069], [6.017, 3.374, 10.601], [2.103, 4.034, 3.579], [8.331, 10.454, 5.223], [10.63, 10.392, 7.528], [9.1, 2.626, 0.6], [10.306, 7.778, 10.314]]}}, "structure_relaxed_by_dft": {"cubic_cell_side_angstrom": 10.736, "positions_angstrom": {"Al": [[9.964, 3.712, 3.429], [8.623, 10.503, 10.062]], "Ga": [[2.756, 8.047, 0.986], [7.652, 3.932, 7.93], [9.848, 7.806, 5.302], [4.587, 6.121, 3.215], [7.531, 0.7, 2.264], [6.324, 1.013, 8.032], [1.0, 10.464, 10.68], [10.372, 2.497, 6.17], [5.796, 6.896, 0.438], [5.004, 10.642, 4.958], [5.674, 8.049, 5.415], [3.366, 5.558, 10.577], [1.88, 7.968, 8.603]], "In": [[2.303, 5.902, 5.893], [10.041, 5.525, 7.715], [8.127, 8.484, 2.074], [3.084, 0.495, 8.072], [2.259, 9.094, 5.577], [4.817, 3.278, 6.452], [0.564, 6.887, 2.755], [5.28, 10.313, 0.271], [4.714, 2.532, 2.86], [10.568, 0.733, 3.263], [2.866, 2.258, 0.338]], "O": [[8.403, 4.337, 3.944], [5.96, 7.624, 7.18], [9.015, 6.401, 6.116], [6.001, 8.417, 10.204], [3.345, 7.132, 9.538], [0.436, 3.004, 4.574], [5.015, 10.68, 8.855], [4.154, 8.779, 4.677], [3.501, 0.132, 6.1], [0.198, 7.164, 8.551], [10.09, 6.313, 0.76], [3.558, 3.071, 4.795], [7.656, 10.491, 8.557], [6.79, 4.074, 6.249], [2.413, 4.071, 10.066], [1.374, 0.011, 4.425], [7.318, 6.604, 1.445], [8.935, 9.008, 0.185], [10.485, 3.4, 10.304], [6.589, 9.667, 5.167], [8.212, 5.431, 8.849], [5.189, 5.256, 10.408], [6.677, 1.918, 3.324], [9.407, 7.613, 3.484], [1.077, 4.63, 6.994], [6.507, 9.903, 1.908], [3.902, 5.056, 7.12], [4.089, 0.607, 3.493], [6.036, 6.587, 4.37], [2.915, 5.791, 3.932], [4.44, 7.214, 1.685], [10.246, 0.187, 9.502], [2.748, 2.928, 2.199], [3.699, 2.457, 8.001], [1.073, 0.517, 1.581], [1.319, 8.68, 10.398], [1.667, 9.654, 7.752], [2.873, 7.562, 6.992], [8.005, 0.975, 0.45], [9.556, 2.336, 2.433], [9.046, 1.49, 5.304], [0.389, 4.805, 2.702], [6.639, 2.679, 8.804], [4.937, 1.857, 0.639], [1.77, 8.509, 2.508], [3.382, 9.838, 0.796], [5.982, 1.39, 6.21], [9.376, 3.467, 7.398], [8.803, 10.357, 3.155], [5.342, 4.52, 2.678], [2.093, 6.194, 1.019], [0.926, 7.417, 5.054], [0.681, 1.476, 7.27], [1.957, 1.05, 9.75], [9.66, 9.413, 6.159], [7.634, 3.923, 0.71]], "Zn": [[7.484, 2.602, 4.96], [0.647, 4.806, 0.564], [7.536, 5.626, 5.197], [8.47, 5.559, 0.029], [2.626, 10.311, 2.625], [2.576, 1.444, 4.899], [7.233, 4.743, 2.424], [4.482, 6.713, 7.957], [6.48, 8.913, 8.43], [2.475, 3.922, 8.118], [0.234, 2.131, 9.032], [5.99, 3.354, 10.585], [2.076, 4.032, 3.573], [8.324, 10.431, 5.214], [10.599, 10.373, 7.509], [9.07, 2.625, 0.564], [10.261, 7.768, 10.278]]}}, "run_times": ["r²SCAN response to a field in our DFT code, 4 runs (97 to 99 atoms): 26 to 28 s each on one H100."]}